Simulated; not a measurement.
{"formula": "LaRuSi", "space_group": "P4/nmm", "property": "optical response and colour of a metal", "method": {"name": "r²SCAN", "program": "dft", "known_error": "In our tests on 21 metals, its reflectance near 633 nm missed the measured one by 4 percentage points in the median, but by 19 to 28 in copper, TiN and AuAl₂, and in an earlier test by 38 in VN."}, "notes": ["The spectrum is that of independent particles, without local fields or spin–orbit coupling. The free electrons' damping isn't calculated, but taken as 0.1 eV. The transitions between bands are smeared by 0.1 eV, and their lifetimes, which would smooth peaks and dips, are left out.", "A reflectance is a flat surface's at normal incidence, and the colour is that of its mirror reflection in daylight. They and ε are means over polarisations. The film is free-standing and has that mean ε, and the sunlight is AM1.5G. The sphere is far smaller than the wavelength, and a value for a range is a mean over photon energy. The dip is the lowest clear local minimum from 390 to 750 nm, and its place is only rough.", "r²SCAN misplaces the f levels of La, so the transitions from or to them are unreliable.", "The lowest plasmon is taken as the first energy at which ε₁ rises through zero with an ε₂ under 2, or under 5 if that zero is sharp. The strongest peak of energy loss can lie far higher. Over 8 eV ε₁ often grazes zero, so the plasmon can be many eV wide, and another zero could have counted. Its energy hasn't been tested against measurement."], "structure": {"origin_choice": 2, "cell": {"a": 4.247, "c": 7.191}, "sites": [["La", "2c", 0.25, 0.25, 0.3132], ["Ru", "2a", 0.75, 0.25, 0], ["Si", "2c", 0.25, 0.25, 0.8373]], "relaxed_in": "r²SCAN", "starting_structure": "a measured one from the Crystallography Open Database"}, "values": {"unscreened_plasma_energy_of_free_electrons_eV": 3.49, "least_unscreened_plasma_energy_over_polarisations_eV": 3.27, "polarisation_of_plasmon_and_onset": "along c", "lowest_plasmon_eV": 8.35, "interband_onset_eV": null, "reflectance_percent": {"450 nm": 41, "550 nm": 48, "633 nm": 45, "650 nm": 44}, "permittivity_at_633_nm": {"ε1": 9.2, "ε2": 18}, "dip_in_reflectance": {"wavelength_nm": 740, "reflectance_percent": 42}, "interband_ε2": {"0.5 eV": 19, "0.75 eV": 18, "1 eV": 26, "1.25 eV": 17, "1.5 eV": 14, "2 eV": 18, "3 eV": 14, "5 eV": 9.6}, "colour_CIELAB": {"L*": 74, "a*": -3, "b*": 6, "C*": 6}, "sunlight_absorbed_by_an_opaque_piece_percent": 52, "daylight_through_a_10_nm_film_percent": 27, "width_of_hyperbolic_range_eV": 0.0, "absorption_of_a_small_sphere_in_water_um2_per_um3": {"400 to 700 nm": 14, "700 to 1350 nm": 6.7}, "mean_interband_ε2_from_800_to_2500_nm": 19}, "ground_state": {"method": "r²SCAN", "program": "dft", "energy_above_hull_meV_per_atom": 0, "magnetic_order": "none"}, "notes_on_the_results": {"notes": ["The free electrons' plasma energy is 3.49 eV (3.3 across c and 3.9 along c). The plasmon is given for light polarised along c, where the crystal conducts best. That polarisation's ε₁ first rises through zero at 1.60 eV, but with an ε₂ of 9.3 that is too damped to count as a plasmon. The lowest zero that is sharp, or has little loss, is the plasmon at 8.35 eV.", "Up to 8 eV, the mean ε₂ of the transitions between bands has local peaks of 26 at 1.0 eV and 19 at 2.1 eV. For light polarised along c, the ε₂ of the transitions between bands is already over 1 at 0.3 eV, the lowest energy that is looked at, so no onset is given. A clear window, in which it stays under 1 just above the plasmon, is looked for only where the plasmon lies under 5 eV.", "At 633 nm, by axis, ε is 12 + 21i across c and 4.6 + 10i along c. Depending on the polarisation, it reflects 50% across c and 36% along c, a contrast of 13 points by the unrounded values.", "The absorption of a small sphere of it in water has no strong, clear peak between 0.5 and 5 eV, but rises to 49 μm² per μm³ by 5 eV. The sphere's plasmon needs ε₁ near −3.5 and a small ε₂.", "From 0.66 eV to 1.60 eV, ε₁ is negative for one polarisation and positive for another, and that is the widest of several such stretches. But to count as hyperbolic it has to be larger in size than ε₂ in both, and no such range is 0.05 eV wide. Within that stretch it comes nearest at 1.24 eV, where ε is 9.4 + 19i across c and −9.9 + 17i along c."]}, "run_times": {"this_property": ["r²SCAN single point with independent-particle optics (6 atoms, 486 k-points, 72 empty bands): 7.0 min on 4 vCPUs (AMD EPYC)."]}}